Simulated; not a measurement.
{"step": "H2* → 2 H*", "covered_by": "CH3*, 8 in the cell, or 7.4 a nm²", "face": "RuAl(100)", "about": "Part of a network of reactions for the thermal atomic layer deposition of RuAl on itself. The slab was cut from the crystal at rev-vdW-DF2's lattice (a = 2.993 Å), and is 8.8 Å thick, with its lowest 57% of atoms held and Al outermost. In rev-vdW-DF2 it had the lowest surface energy of 8 endings of 5 low-index faces that aren't polar, each in its smallest cell, at chemical potentials midway between those of the film's equilibria with its two neighbouring solids. In rev-vdW-DF2's tests of this slab with Cl, CO and an adatom, a finer k-mesh than the energies' moved an energy of adsorption by up to 0.02 eV (0.9%), a wider cell (where the site was the same) by 0.02 eV (0.9%), and more held layers by 0.02 eV (1.2%), where the percentages are of those energies' mean size.", "method": "Plane-wave PAW DFT in our DFT code. rev-vdW-DF2 made the structures and vibrations, from starts that learned potentials proposed, and r²SCAN+rVV10, optB88-vdW and RPBE are single points on those structures. optB88-vdW is close kin to rev-vdW-DF2, so their agreement shows little. RPBE has no dispersion, so it binds large fragments too weakly, to the slab and to each other. A star marks what is adsorbed. Energies are electronic, with no zero-point energy unless they say so. PET-MAD ran with D3 dispersion. The slab is Al48Ru36, with its lowest 48 atoms held, in a cell of 1.07 nm² by 25 Å, with a dipole correction. Its k-mesh is 2×2 shifted for structures and 3×3 for energies, which are extrapolated from a Gaussian smearing of 0.2 eV. Each energy had a search for lower electronic states. rev-vdW-DF2's also tested for a magnet, and the other methods have spin only where it found one. In a bond or a structure the slab's atoms are marked (s) and the layer's (l), and z is from the slab's highest atom under the layer alone. Atoms count as bonded within 1.22 times the sum of their covalent radii plus 0.1 Å, and hollows of different stacking aren't told apart. Wavenumbers are with the slab held still, so by the reduced mass the stretch of a bond to one of its atoms is too low, by up to about half where that atom is much the lighter. The layer is held still too, so the stretch of a heavy atom's bond to one of its light atoms can be several times too low. The layer's copies are spectators, and whatever the equation names is added to them. Every structure has that same count, which stay whole on the slab but are arranged anew, and its energy is taken against the layer alone, as its own search arranged it, which needn't be the lowest way. What is added can squeeze the spectators into the rest of a small cell, which can cost more than on a wide face at this coverage. Only a metal atom that is added, bare or in a complex, may bond to spectators, and not if one of its ligands is their like. Any other bond to one counts as another species, and so as another step. Whether such a layer would form, or last at a process's temperature, isn't tested here. Each reactant and product is at its lowest found, in a cell of its own with the whole layer. But H2* was sought by landing the free molecule, so a lower form may lie behind a barrier. A path may pass through such a form, and the values still count from the given one.", "the_layer_alone_in_rev-vdW-DF2": {"copies_by_their_bonds": {"C to 1 Al": 8}}, "search": "The learned potential PET-MAD began 18 scans and 40 guesses with the bonds half made, tried tops in 112 further arrangements of the spectators, and refined the lowest. DFT tried 2 of its lowest paths, and a lower one may exist. Moves between sites, of the spectators too, are taken to be faster than the step.", "known_errors": ["Against 15 barriers of small molecules on Ru, Rh, Ir and NiAl, derived from measurements (three are those of functionals that match molecular beams, one of them RPBE), the mean absolute error was 0.41 eV (46% of the mean size) in rev-vdW-DF2, 0.50 (55%) in r²SCAN+rVV10, 0.35 (39%) in optB88-vdW and 0.16 (18%) in RPBE. On average rev-vdW-DF2 put the 7 from the gas 0.56 eV (77%) too low, the 5 splittings on the surface 0.29 eV (31%) too low and the 3 recombinations 0.28 eV (22%) too high. In rev-vdW-DF2, 29 differences between them of over 0.2 eV (0.87 on average) were 58% off, and 86% had the right sign. So rev-vdW-DF2 missed our pass mark (0.2 eV and 25%, with differences under 50% off and 85% right in sign). RPBE met it. Trends between faces are barely tested. No measured case had a halogen, a precursor or a large ligand, or was on Mo or a silicide.", "That check is of clean faces. Among spectators only two values were checked, water's binding among O on Ru and CO's barrier to burning among O on Rh (with 0.44 of a layer, against the measured 0.5), and the mean absolute error was 0.18 eV (20% of the mean size) in rev-vdW-DF2, 0.33 (37%) in r²SCAN+rVV10, 0.18 (21%) in optB88-vdW and 0.27 (30%) in RPBE. These are too few for a pass.", "A lower arrangement may exist. A fragment that is no step's reactant has seldom had such a start.", "Of 161 random states and tops on covered faces, a search twice as long from another seed found one lower by over 0.1 eV for 29 (18%), by 1.12 eV at most, and only a higher one for 25. It found one for 1 of the 2 that had none.", "In 14 random cases with no spin in the narrower cells, VASP's r²SCAN+rVV10 gave the saddles' heights over their two ends within 0.008 eV of this program's on average (1.0% of their mean size), and 0.04 eV at worst."], "outcome": "The top is a saddle that was converged on DFT's forces, with a negative curvature along its mode. DFT relaxations from its two sides gave the structures before and after it. Those could stop at 0.05 eV/Å, so either may be a shelf and no true minimum.", "top_above_the_reactants_eV": {"covered": {"rev-vdW-DF2": 0.97, "r²SCAN+rVV10": 0.92, "optB88-vdW": 1.05, "RPBE": 1.25, "range": "0.33 eV, 32% of their mean size (0.13 eV without RPBE)"}, "clean": {"rev-vdW-DF2": 0.86, "r²SCAN+rVV10": 0.84, "optB88-vdW": 0.91, "RPBE": 0.98}}, "top_above_the_free_molecule_eV": {"covered": {"rev-vdW-DF2": 0.92, "r²SCAN+rVV10": 0.88, "optB88-vdW": 0.98, "RPBE": 1.26, "range": "0.38 eV, 38% of their mean size (0.10 eV without RPBE)", "signs": "agree"}, "clean": {"rev-vdW-DF2": 0.81, "r²SCAN+rVV10": 0.8, "optB88-vdW": 0.86, "RPBE": 0.98}}, "top_above_the_products_eV": {"covered": {"rev-vdW-DF2": 1.68, "r²SCAN+rVV10": 1.94, "optB88-vdW": 1.63, "RPBE": 1.67, "range": "0.31 eV, 18% of their mean size (0.31 eV without RPBE)"}, "clean": {"rev-vdW-DF2": 1.19, "r²SCAN+rVV10": 1.0, "optB88-vdW": 1.35, "RPBE": 1.31}}, "reaction_energy_eV": {"covered": {"rev-vdW-DF2": -0.71, "r²SCAN+rVV10": -1.02, "optB88-vdW": -0.58, "RPBE": -0.42, "range": "0.60 eV, 88% of their mean size (0.44 eV without RPBE)", "signs": "agree"}, "clean": {"rev-vdW-DF2": -0.34, "r²SCAN+rVV10": -0.15, "optB88-vdW": -0.44, "RPBE": -0.33}}, "rise_of_the_top_from_the_clean_face_eV": {"rev-vdW-DF2": 0.11, "r²SCAN+rVV10": 0.08, "optB88-vdW": 0.13, "RPBE": 0.27, "range": "0.19 eV, 129% of their mean size (0.05 eV without RPBE)", "signs": "agree"}, "rates": {"about": "By transition-state theory, at kT/h over the highest in free energy of the top and the two sides, with no tunnelling, diffusion or count of equivalent paths. Where two fragments meet, a constant is per site, and is to be multiplied by both coverages. The adsorbate's atoms vibrate harmonically on a rigid slab, with imaginary modes and those under 50 cm⁻¹ raised to that, which understates the entropy of what is loosely bound. They leave out the layer's own vibrations and the entropy of its arrangements.", "°C": [200, 300, 400], "forward": {"rev-vdW-DF2_zero_point_change_to_the_top_eV": 0.02, "rev-vdW-DF2_prefactor_over_the_top_at_300_°C_per_s": "7.0e+09", "log10_rate_constant_per_s": {"rev-vdW-DF2": [-0.5, 1.1, 2.3], "r²SCAN+rVV10": [0.0, 1.6, 2.7], "optB88-vdW": [-1.4, 0.4, 1.7], "RPBE": [-3.5, -1.3, 0.2], "range": [3.5, 2.9, 2.5], "range_without_RPBE": [1.4, 1.2, 1.0]}}, "backward": {"rev-vdW-DF2_zero_point_change_to_the_top_eV": -0.05, "rev-vdW-DF2_prefactor_over_the_top_at_300_°C_per_s": "7.1e+12", "log10_rate_constant_per_s": {"rev-vdW-DF2": [-4.5, -1.5, 0.7], "r²SCAN+rVV10": [-7.3, -3.8, -1.3], "optB88-vdW": [-4.0, -1.0, 1.1], "RPBE": [-4.4, -1.4, 0.7], "range": [3.3, 2.8, 2.4], "range_without_RPBE": [3.3, 2.8, 2.4]}}, "from_the_gas": {"about": "Of an ideal gas that is trapped at every collision, and then either leaves or takes this step, on 15 sites a nm². It assumes a free way to where the path begins, which may be a ready hole in the layer, so the real chance may be orders of magnitude lower.", "collisions_per_site_and_s_at_10_Pa": [57000.0, 52000.0, 48000.0], "log10_chance_per_collision_if_the_way_in_is_free": {"rev-vdW-DF2": [-11.9, -10.2, -9.0], "r²SCAN+rVV10": [-11.5, -9.9, -8.7], "optB88-vdW": [-12.6, -10.7, -9.4], "RPBE": [-15.5, -13.2, -11.5], "range": [4.0, 3.3, 2.8], "range_without_RPBE": [1.1, 0.8, 0.7]}}}, "in_rev-vdW-DF2": {"apart": {"H2*": "it lies clear of the slab", "H*": "H to 1 Ru"}, "along_the_path": {"before": {"eV_against_the_top_on_the_structures_mesh": -0.76, "parting_H1–H2_Å": 0.76, "bonded": "no bond to the slab"}, "top": {"eV_against_the_top_on_the_structures_mesh": 0.0, "parting_H1–H2_Å": 1.05, "bonded": "H to 1 Al (×2)"}, "after": {"eV_against_the_top_on_the_structures_mesh": -1.02, "parting_H1–H2_Å": 2.48, "bonded": "H to 1 Al; H to 1 Ru"}}, "at_the_top": {"bonds_to_the_slab_Å": {"H1–Al(s)": [1.74], "H2–Al(s)": [1.78]}, "bader_charge_e": -0.51, "bader_charges_e": {"H1": -0.39, "H2": -0.12}, "work_function_eV": {"the_layer_alone": 5.18, "with_it": 5.24}, "wavenumbers_cm-1": "1201i 607 660 938 1368 1552", "to_the_nearest_spectators_Å": ["H1–H(l) 2.12", "H1–H(l) 2.27", "H1–H(l) 2.59"], "structure_Å": "H1 0.00 0.00 1.28; H2 0.20 -0.76 0.57; Al(s) -0.13 0.78 -0.27; H(l) 1.86 0.23 2.28; H(l) -1.50 -1.16 2.52; H(l) -1.43 1.90 2.30"}}, "doubts": ["Some of these results are doubtful; see the notes after them."], "notes_on_the_results": {"doubts": ["H2* has an imaginary mode, of 101i cm⁻¹, so a lower structure may lie near."]}, "run_times": ["a search for a fragment's layers with the learned potential PET-MAD (140 atoms): 3,608 s on 16 vCPUs (AMD EPYC).", "anneals by molecular dynamics, and relaxations with a learned potential, and not DFT (116 atoms): 127 s on one shared H100.", "relaxations with a learned potential, and not DFT (116 atoms): 1 s on one shared H100.", "rev-vdW-DF2 relaxation of a slab in our DFT code, 5 runs (116 atoms): 62 to 194 s each on 16 vCPUs (AMD EPYC, Intel Xeon).", "rev-vdW-DF2 single point on a slab in our DFT code, with a search for lower electronic states, 3 runs (116 to 118 atoms): 18 to 293 s each on 16 vCPUs (AMD EPYC).", "a search for a fragment's poses with the learned potential PET-MAD (86 atoms): 145 s on 16 vCPUs (AMD EPYC).", "a search for a step's saddles with the learned potential PET-MAD, 2 runs (86 to 118 atoms): 714 to 2,074 s each on 16 vCPUs (AMD EPYC).", "a search for a fragment's poses among spectators with the learned potential PET-MAD (118 atoms): 374 s on 16 vCPUs (AMD EPYC).", "rev-vdW-DF2 search for a saddle and its ends in our DFT code, with the learned potential PET-MAD choosing the steps (118 atoms): 417 s on 16 vCPUs (AMD EPYC).", "r²SCAN+rVV10 single point on a slab in our DFT code, with a search for lower electronic states, 2 runs (116 to 118 atoms): 138 to 299 s each on 16 vCPUs (AMD EPYC, Intel Xeon).", "optB88-vdW single point on a slab in our DFT code, with a search for lower electronic states, 2 runs (116 to 118 atoms): 37 to 53 s each on 16 vCPUs (AMD EPYC).", "RPBE single point on a slab in our DFT code, with a search for lower electronic states, 2 runs (116 to 118 atoms): 34 to 50 s each on 16 vCPUs (AMD EPYC).", "rev-vdW-DF2 force constants of an adsorbate by finite differences in our DFT code (118 atoms): 188 s on 16 vCPUs (Intel Xeon)."]}